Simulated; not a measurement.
{"formula": "PtIn2", "space_group": "Fm-3m", "property": "surface energy and work function", "of": {"face": "(1 1 1)", "termination": "In, with Pt at 0.92 Å beneath it as cut"}, "method": {"name": "r²SCAN on a slab", "program": "dft", "known_error": "In our r²SCAN tests, work functions were 0.2 eV too low on average and up to 0.7 (37 faces of 16 crystals), and five elements' mean surface energies within 21% of measurement; compounds' are untested."}, "notes": ["The surface stress is rough: in our test on one face of a metal, it went from 0.8 to 1.9 N/m with the mesh and the thickness.", "The cut breaks 16.9 In–In (3.20 Å) and 11.3 Pt–In (2.77 Å) bonds per nm², for the two new faces together.", "The slab is bare and stoichiometric. A learned potential (PET-OMat) chose its cut and starting positions, from which r²SCAN relaxed it. A reconstruction may have been missed, and no other thickness was tried.", "The values leave out spin–orbit coupling."], "caution": "Some of these results are doubtful; see the notes after them.", "structure": {"cell": {"a": 6.404}, "sites": [["Pt", "4a", 0, 0, 0], ["In", "8c", 0.25, 0.25, 0.25]], "relaxed_in": "r²SCAN", "starting_structure": "a measured one from the Crystallography Open Database", "slab": {"atoms": 12, "thickness_A": 14.8, "surface_cell": {"a": 4.53, "b": 4.53, "gamma": 120.0}}}, "values": {"surface_energy_J_per_m2": 0.87, "work_function_eV": 4.2, "tensile_surface_stress_averaged_over_directions_N_per_m": 1.0, "outer_atoms_move_out_from_slab_middle_A": {"In": -0.04}}, "ground_state": {"method": "r²SCAN", "program": "dft", "energy_above_hull_meV_per_atom": 0, "magnetic_order": "none"}, "notes_on_the_results": {"notes": ["The final run, on a finer mesh than the relaxation's, leaves forces of up to 0.10 eV/Å, so the moves are rough."]}, "run_times": {"this_property": ["The learned potential PET-OMat, screening and relaxations of candidate slabs, 3 runs (at most 112 atoms): from 28 s (1 face) to 72 s (8 faces) on 16 vCPUs (Intel Xeon), summing to 2.2 min.", "r²SCAN relaxation in a fixed cell, 6 runs (cell with vacuum): from 26 s (12 atoms, 64 k-points, 3 steps) to 5.1 min (42 atoms, 24 k-points, 4 steps) on 16 vCPUs, summing to 17 min.", "r²SCAN single point, 5 runs: from 23 s (12 atoms, 144 k-points, cell with vacuum) to 71 s (6 atoms, 1,701 k-points) on 4 vCPUs, summing to 3.8 min.", "r²SCAN single point, 6 runs: from 27 s (15 atoms, 144 k-points, cell with vacuum) to 3.8 min (42 atoms, 60 k-points, cell with vacuum) on 16 vCPUs, summing to 9.0 min.", "Together these used 7.8 vCPU-hours.", "These runs were for 6 cuts of its faces together."]}}